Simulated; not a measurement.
{"formula": "SnN2F4", "space_group": "P-1", "property": "electric field gradients and quadrupole couplings", "method": {"name": "r²SCAN+rVV10", "program": "dft", "known_error": "In our tests on 74 crystals, 83 quadrupole couplings of various elements lay typically 10% from the measured ones, and within 25% four times in five, though small ones can be far off."}, "notes": ["The gradients are for atoms at rest. Vzz is the tensor's principal value of largest size. A coupling is the size of eQVzz/h, for the isotope's tabulated quadrupole moment Q (Stone, IAEA, INDC(NDS)-0833, 2021). A site's number counts its element's sites in the structure's order.", "Spin–orbit coupling is left out, which can move the gradients at and beside Sn. In our tests it moved some heavy elements' by next to nothing, and Bi's in Bi₂Se₃ by over half.", "The remaining notes are on the crystal's structure and ground state.", "The gap of a halide in r²SCAN+rVV10 is typically 25 to 35% too narrow, by our tests."], "caution": "Some of these results are doubtful; see the notes after them.", "values": {"sites": {"Sn": {"Vzz_1e21_V_per_m2": -25.2, "asymmetry": 0.77}, "N": {"Vzz_1e21_V_per_m2": -11.5, "asymmetry": 0.0, "Vzz_axis": "towards a neighbouring N", "isotope": "14N", "quadrupole_coupling_size_MHz": 5.66, "highest_NQR_line_MHz": 4.25}, "F1": {"Vzz_1e21_V_per_m2": 16.3, "asymmetry": 0.08}, "F2": {"Vzz_1e21_V_per_m2": 11.5, "asymmetry": 0.8}}}, "structure": {"cell": {"a": 3.299, "b": 4.39, "c": 7.619, "alpha": 82.94, "beta": 88.68, "gamma": 89.61}, "sites": [["Sn", "1a", 0, 0, 0], ["N", "2i", 0.449, 0.6195, 0.494], ["F", "2i", 0.0066, 0.3712, 0.8455], ["F", "2i", 0.4919, 0.1358, 0.1343]], "relaxed_in": "r²SCAN+rVV10", "starting_structure": "a calculated one from the Alexandria database"}, "ground_state": {"method": "r²SCAN+rVV10", "program": "dft", "energy_above_hull_meV_per_atom": 73, "magnetic_order": "none"}, "notes_on_the_results": {"notes": ["By Löwdin's projections, N's p orbital along the axis of Vzz holds 1.36 electrons, and the two across it 0.98 each on average. These counts move charge from anions to cations, so they compare only between sites with like neighbours, and to about 0.03 electron. In our tests such counts followed large changes of a gradient, but not always those of about 10%.", "Where the asymmetry is near 1, Vzz's sign and axis say little."]}, "run_times": {"this_property": ["r²SCAN+rVV10 single point with electric field gradients (7 atoms, 336 k-points): 6 s on 16 vCPUs (AMD EPYC).", "r²SCAN+rVV10 single point (7 atoms, 336 k-points): 7 s on 16 vCPUs (AMD EPYC).", "Together these used 3.5 vCPU-minutes."]}}